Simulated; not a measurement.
{"formula": "Ba4Nb14O23", "space_group": "Cmmm", "property": "plasma frequency and Fermi velocity", "method": {"name": "r²SCAN", "program": "The DFT code and BoltzTraP2 26.3.1", "known_error": "In our tests on 28 metals, its plasma frequencies missed the measured ones by 13% in the median and were mostly too high, most of all in the magnets Fe and FeSn, at 1.7 and 2.6 times the measured."}, "notes": ["BoltzTraP2 interpolated the bands from 192 irreducible k-points. The sums over the Fermi surface are at 300 K, without spin–orbit coupling. The plasma frequency is Drude's, unscreened. All electrons are taken to have one mean free path λ, which isn't calculated. Correlations that make electrons heavier are left out."], "structure": {"cell": {"a": 12.471, "b": 20.834, "c": 4.154}, "sites": [["Ba", "8p", 0.1692, 0.3981, 0], ["Nb", "2a", 0, 0, 0], ["Nb", "2c", 0.5, 0, 0.5], ["Nb", "4h", 0.1632, 0, 0.5], ["Nb", "4i", 0, 0.2034, 0], ["Nb", "4j", 0, 0.099, 0.5], ["Nb", "4j", 0, 0.2975, 0.5], ["Nb", "8q", 0.1598, 0.201, 0.5], ["O", "2b", 0.5, 0, 0], ["O", "4g", 0.1706, 0, 0], ["O", "4h", 0.339, 0, 0.5], ["O", "4i", 0, 0.1002, 0], ["O", "4i", 0, 0.3039, 0], ["O", "4j", 0, 0.4045, 0.5], ["O", "8p", 0.1668, 0.1962, 0], ["O", "8q", 0.1665, 0.3014, 0.5], ["O", "8q", 0.1699, 0.0996, 0.5]], "relaxed_in": "r²SCAN", "starting_structure": "a measured one from the Crystallography Open Database"}, "values": {"plasma_frequency_eV": 1.96, "rms_fermi_velocity_1e5_m_per_s": 2.73, "resistivity_times_mean_free_path_1e-16_ohm_m2": 41.8, "lowest_plasma_frequency_eV": 1.05, "highest_plasma_frequency_eV": 2.94, "resistivity_times_mean_free_path_along_best_axis_1e-16_ohm_m2": 19.9, "resistivity_times_mean_free_path_along_worst_axis_1e-16_ohm_m2": 94.6}, "ground_state": {"method": "r²SCAN", "program": "dft", "energy_above_hull_meV_per_atom": 0, "magnetic_order": "none"}, "notes_on_the_results": {"notes": ["The plasma frequency is 2.94 eV along c, 1.35 along b and 1.05 along a, with a root mean square of 1.96.", "The resistivity times λ is 19.9 × 10⁻¹⁶ Ω m² along c, 90.9 along b and 94.6 along a, with a harmonic mean of 41.8."]}, "run_times": {"this_property": ["r²SCAN single point with band energies, 5 runs (41 atoms, 80 k-points): from 27 s (bands at 36 k-points) to 5.3 min (bands at 320 k-points) on 16 vCPUs, summing to 13 min.", "BoltzTraP2, band interpolation and Boltzmann transport, 3 runs (41 atoms, 9 bands): from 2 s (36 irreducible k-points) to 3 s (192 irreducible k-points) on 4 vCPUs, summing to 7 s.", "Together these used 3.4 vCPU-hours."]}}